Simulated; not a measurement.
{"formula": "CdZnO2", "space_group": "Cm", "property": "orbital make-up of the electronic states", "method": {"name": "r²SCAN, with Löwdin's projections of the states", "program": "our DFT code", "known_error": "In our tests on 61 crystals, our DFT code and VASP agreed within 0.05 eV on a centre and 1 point on a share nine times in ten, but another choice of orbitals often changes a share by 10 to 60% of itself, and typically moves a centre by 0.1 eV, or by 0.3 for an early metal's d and 0.7 for a metal's p."}, "notes": ["Our DFT code projects the states on free atoms' orbitals, made orthogonal by Löwdin's method, and our own script averages over energy, so counts and shares are approximate.", "A shell's centre is the mean energy of the middle 80% of its filled states, over all its element's atoms, and its marks are the means around their 10% and 90% points. Its count includes its share of the bonds, so a formally empty shell has one too.", "What a shell has below the lowest energy that is counted, as in the 2s bands of N, O and F, is left out, so its count can be short.", "In our tests against measurement (in arXiv:1505.05245 and arXiv:2007.11150), r²SCAN put the d states of Zn and Cd 1.6 to 3.2 eV too high.", "Energies are from the valence-band top, and states are counted down to −12 eV, or −17 for Cd 4d and Zn 3d. A shell may have gaps between its marks, so its centre is a mean and needn't be a level. Weight in a distant band can pull a mark far out, and the centre too.", "The shares of the highest filled and the lowest empty state are means over any states that are degenerate with them. Those within 0.3 eV can differ, since a flatter band nearby can outweigh that state.", "The remaining notes are on the crystal's structure and ground state.", "The gap of an oxide of Zn, Cd, In or tetravalent Sn in r²SCAN is often half the real one."], "caution": "Some of these results are doubtful; see the notes after them.", "values": {"filled_shells": {"Cd 4d": {"electrons_per_atom": 9.9, "centre_eV": -7.07, "lower_mark_eV": -7.6, "upper_mark_eV": -5.3}, "Zn 3d": {"electrons_per_atom": 9.9, "centre_eV": -4.81, "lower_mark_eV": -5.6, "upper_mark_eV": -2.5}, "O 2p": {"electrons_per_atom": 5.3, "centre_eV": -2.59, "lower_mark_eV": -6.1, "upper_mark_eV": -0.7}}, "shares_within_0.3_eV_of_the_valence_band_top_percent": {"O 2p": 85, "Zn 3d": 8, "Cd 4d": 6, "the rest": 2}, "shares_within_0.3_eV_of_the_conduction_band_bottom_percent": {"O 2p": 15, "Zn 3d": 1, "the rest": 83}, "shares_of_the_highest_filled_state_percent": {"O 2p": 85, "Zn 3d": 8, "Cd 4d": 6, "the rest": 1}, "shares_of_the_lowest_empty_state_percent": {"O 2p": 2, "the rest": 97}}, "structure": {"cell": {"a": 12.06, "b": 3.093, "c": 6.164, "beta": 118.42}, "sites": [["Cd", "2a", 0, 0, 0], ["Cd", "2a", 0.2427, 0, 0.4945], ["Zn", "2a", 0.4822, 0, 0.4827], ["Zn", "2a", 0.7556, 0, 1.0006], ["O", "2a", 0.3278, 0, 0.8971], ["O", "2a", 0.5751, 0, 0.8389], ["O", "2a", 0.5895, 0, 0.3316], ["O", "2a", 0.8548, 0, 0.3721]], "relaxed_in": "r²SCAN", "starting_structure": "a calculated one from the Alexandria database"}, "ground_state": {"method": "r²SCAN", "program": "our DFT code", "energy_above_hull_meV_per_atom": 95, "magnetic_order": "none"}, "notes_on_the_results": {"notes": ["The rest of the states lies in shells that aren't named, such as most elements' outer s, or in no orbital, as between the atoms. At the conduction-band bottom it is so large that the named shells are a poor description. Most metals' empty p shells aren't projected on, so their neighbours' counts and shares take in part of that weight.", "The remaining notes are on the crystal's structure and ground state.", "Another structure of this formula, one from Alexandria in space group Pna2_1, lies 54 meV per atom below the crystal."]}, "run_times": {"this_property": ["Our DFT code, r²SCAN single point with density of states (8 atoms, 600 k-points, 3,610-point k-mesh for the density of states): 35 s on 16 vCPUs (AMD EPYC)."]}}